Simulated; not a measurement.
{"formula": "NaNb3O8", "space_group": "Ibam", "property": "refractive index and optical absorption", "method": {"name": "r²SCAN by independent particles, moved to HSE06's gap, without excitons, local fields, phonons or spin–orbit coupling", "program": "dft", "known_error": "In our tests on 54 crystals with direct gaps over 1.2 eV, it missed the refractive index measured below the gap by 3% on average, while Abbe numbers were about a quarter too high, and absorption near the edge was often only half the measured."}, "notes": ["The onsets share the error of HSE06's gap. In our tests on 25 oxides of early transition metals to which it gave 2 to 4 eV, HSE06 missed the measured gap, mostly an edge of absorption, by 0.4 eV on average, and was usually too wide.", "Coordinates of k are in the reciprocal axes of the conventional cell.", "The remaining notes are on the crystal's structure and ground state.", "A real form can lie above another if it is made at high pressure or temperature. DFT can also misrank two forms, as r²SCAN puts rutile above anatase, and hcp Co above bcc.", "The gap in r²SCAN is typically 20 to 30% too narrow, by our tests."], "values": {"refractive_index_at_long_wavelengths": 2.29, "electronic_permittivity": 5.26, "refractive_index_at_589_nm": 2.37, "refractive_index_at_589_nm_by_polarisation": {"along a": 2.39, "along b": 2.4, "along c": 2.31}, "birefringence_at_long_wavelengths": 0.078, "birefringence_at_589_nm": 0.092, "abbe_number": 23, "onset_of_direct_absorption_at_1_per_μm_eV": 3.94, "onset_above_band_gap_eV": 0.15, "onset_of_direct_absorption_at_10_per_μm_eV": 4.61, "direct_absorption_at_589_nm_per_μm": 0, "efficiency_of_an_ideal_solar_cell_0.5_μm_thick_by_direct_absorption_percent": 0.1}, "structure": {"cell": {"a": 7.35, "b": 10.272, "c": 7.089}, "sites": [["Na", "4a", 0, 0, 0.25], ["Nb", "4b", 0.5, 0, 0.25], ["Nb", "8j", 0.2467, 0.2371, 0], ["O", "8j", 0.0183, 0.1653, 0], ["O", "8j", 0.1038, 0.5789, 0], ["O", "16k", 0.1992, 0.3619, 0.1995]], "relaxed_in": "r²SCAN", "starting_structure": "a measured one from the Crystallography Open Database"}, "ground_state": {"method": "r²SCAN", "program": "dft", "energy_above_hull_meV_per_atom": 13, "magnetic_order": "none"}, "notes_on_the_results": {"notes": ["Every transition is moved up by 1.02 eV, which makes the least direct gap 3.85 eV, as in HSE06. The band gap in HSE06 is 3.79 eV, and without phonons nothing is absorbed between the two.", "The transition across r²SCAN's least direct gap, at the zone-boundary point k = (0, 1, 0), is weak: its Kane energy 2|p|²/m is 0.19 eV, as a mean over polarisations (0.00 along a, 0.58 along b and 0.00 along c). The first transition at that point whose mean Kane energy is 1 eV or more lies 1.22 eV higher.", "Some polarisation reaches 1 per μm at 3.88 eV, and at 4.36 eV all of them do, a spread of 0.48 eV. By axis, it is first reached at 3.93 eV along a, 3.88 eV along b and 4.36 eV along c.", "Up to 11 eV, the mean ε₂, smoothed, has a peak of 8.0 at 6.0 eV.", "The remaining notes are on the crystal's structure and ground state.", "The crystal lies 13 meV per atom above another structure of this formula, one built by analogy with a form of LiNb₃O₈, in space group P2_1/c."]}, "run_times": {"this_property": ["HSE06 single point with band energies (24 atoms, 45 k-points, bands at 8 k-points): 36 s on 16 vCPUs (AMD EPYC).", "r²SCAN single point with independent-particle optics, 2 runs (24 atoms, 72 k-points): 22 s (1 k-point for the optics, 66 empty bands) and 5.3 min (93 empty bands) on 4 vCPUs (AMD EPYC).", "Together these used 32 vCPU-minutes."]}}